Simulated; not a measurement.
{"formula": "Y3Mg3PdCuAg", "space_group": "P-6", "property": "electric field gradients and quadrupole couplings", "method": {"name": "r²SCAN", "program": "dft", "known_error": "In our tests on 74 crystals, 83 quadrupole couplings of various elements lay typically 10% from the measured ones, and within 25% four times in five, though small ones can be far off."}, "caution": "Some of these results are doubtful; see the notes after them.", "values": {"sites": null}, "structure": {"cell": {"a": 7.56, "c": 4.03}, "sites": [["Y", "3j", 0.3193, 0.07, 0], ["Mg", "3k", 0.0939, 0.6658, 0.5], ["Pd", "1b", 0, 0, 0.5], ["Cu", "1c", "1/3", "2/3", 0], ["Ag", "1f", "2/3", "1/3", 0.5]], "relaxed_in": "r²SCAN", "starting_structure": "a calculated one from the Open Quantum Materials Database"}, "ground_state": {"method": "r²SCAN", "program": "dft", "energy_above_hull_meV_per_atom": 0, "magnetic_order": "none"}, "notes_on_the_results": {"notes": ["The gradients are for atoms at rest. Vzz is the tensor's principal value of largest size, in 10²¹ V/m², and η its asymmetry. C_Q is the size of eQVzz/h, for ⁶³Cu, which has spin 3/2 and Q = −220 mb (Stone, IAEA, INDC(NDS)-0833, 2021). None is given as a value, since a gradient at Cu didn't settle.", "The gradient at Cu didn't settle, since its Vzz of about +0.32 changes by 0.27 on a coarser mesh of k-points.", "Vzz at other sites: Y +2.92, Mg −0.30, Pd +9.27, Ag +5.00.", "At another element's site that isn't called unsure, a coarser mesh of k-points may change the gradient by up to a quarter, or by 0.04 × 10²¹ V/m² where it is small."]}, "run_times": {"this_property": ["r²SCAN single point with electric field gradients, 2 runs (9 atoms): 18 s (1,200 k-points) and 26 s (2,420 k-points) on 16 vCPUs (AMD EPYC)."]}}